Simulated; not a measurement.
{"formula": "C4H6N8O8", "space_group": "P2_1", "property": "relaxed structure and formation energy", "method": {"name": "r²SCAN+rVV10", "program": "dft", "known_error": "On molecular and organic crystals with hydrogen in our tests, none with a Hubbard U, it put 14 formation energies 0.1 eV per atom below their measured enthalpies, and made volumes 5% too small, on average. Its competing phases and elements may have used any of our builds. Put on one zero, their energies agreed within 0.13 meV per atom in nine of ten, but about one magnetic run in fifty ended in another state."}, "notes": ["The hull is built from a list of measured and predicted phases of these elements, in the same method. Most of those were relaxed by a learned potential and then loosely by DFT, which in a few left the potential's cell as it was.", "The formation energy leaves out zero-point energy, which matters with so much hydrogen.", "The cohesive energy is relative to free atoms, and not to free molecules.", "An organic compound can lie far above the hull and still keep, since its bonds change only over high barriers.", "The groups are judged by their atoms' distances, and leave out bonds to metals.", "A label such as C1 counts that element's sites, in the structure's order.", "The formation energy is relative to graphite, H₂ molecules, O₂ molecules and N₂ molecules.", "Our list of phases has no other structure of this formula, so none was compared.", "In a crystal of molecules, the gap in r²SCAN+rVV10 was typically 35 to 45% narrower than by G₀W₀ in our tests."], "structure": {"cell": {"a": 8.512, "b": 6.987, "c": 8.381, "beta": 103.17}, "sites": [["C", "2a", 0.0286, 0, 0.2761], ["C", "2a", 0.1724, 0.2393, 0.7752], ["C", "2a", 0.2488, 0.421, 0.8664], ["C", "2a", 0.3815, 0.3391, 0.6444], ["H", "2a", 0.0569, 0.0931, 0.3833], ["H", "2a", 0.1308, 0.9942, 0.2181], ["H", "2a", 0.1589, 0.1217, 0.856], ["H", "2a", 0.2984, 0.4008, 0.9969], ["H", "2a", 0.3313, 0.4087, 0.5278], ["H", "2a", 0.5042, 0.2913, 0.6498], ["O", "2a", 0.0261, 0.2708, 0.0633], ["O", "2a", 0.0631, 0.5138, 0.3818], ["O", "2a", 0.2087, 0.6871, 0.086], ["O", "2a", 0.2349, 0.7509, 0.4387], ["O", "2a", 0.2842, 0.8847, 0.7734], ["O", "2a", 0.3802, 0.072, 0.2111], ["O", "2a", 0.4788, 0.9761, 0.6631], ["O", "2a", 0.4933, 0.1339, 0.0079], ["N", "2a", 0.0179, 0.3091, 0.6821], ["N", "2a", 0.1015, 0.6832, 0.3817], ["N", "2a", 0.1001, 0.6775, 0.9631], ["N", "2a", 0.1179, 0.5583, 0.8403], ["N", "2a", 0.2783, 0.1807, 0.6702], ["N", "2a", 0.3547, 0.0013, 0.7078], ["N", "2a", 0.3743, 0.4671, 0.781], ["N", "2a", 0.4907, 0.0612, 0.1406]], "relaxed_in": "r²SCAN+rVV10", "before_relaxation": {"source": "a measured one from the Crystallography Open Database", "space_group": "P2_1", "cell": {"a": 8.598, "b": 6.95, "c": 8.973, "beta": 101.78}, "sites": [["C", "2a", 0.0147, 0, 0.2666], ["C", "2a", 0.176, 0.2319, 0.7716], ["C", "2a", 0.2508, 0.4051, 0.8678], ["C", "2a", 0.3858, 0.3468, 0.6574], ["H", "2a", 0.031, 0.0911, 0.3503], ["H", "2a", 0.1092, 0.9951, 0.2234], ["H", "2a", 0.1579, 0.1226, 0.8351], ["H", "2a", 0.2887, 0.3709, 0.9751], ["H", "2a", 0.3456, 0.4211, 0.5662], ["H", "2a", 0.4932, 0.305, 0.6564], ["O", "2a", 0.0202, 0.2499, 0.0525], ["O", "2a", 0.057, 0.5181, 0.3828], ["O", "2a", 0.2032, 0.652, 0.0844], ["O", "2a", 0.2217, 0.7626, 0.4225], ["O", "2a", 0.2907, 0.8789, 0.7538], ["O", "2a", 0.3772, 0.062, 0.1892], ["O", "2a", 0.4802, 0.9813, 0.6505], ["O", "2a", 0.497, 0.109, 0.0002], ["N", "2a", 0.0277, 0.3118, 0.6859], ["N", "2a", 0.0923, 0.6883, 0.3756], ["N", "2a", 0.1029, 0.6552, 0.9688], ["N", "2a", 0.1255, 0.5475, 0.848], ["N", "2a", 0.2824, 0.1827, 0.6698], ["N", "2a", 0.3583, 0.0017, 0.6965], ["N", "2a", 0.3803, 0.4575, 0.7938], ["N", "2a", 0.4885, 0.0459, 0.1254]]}}, "values": {"formation_energy_eV_per_atom": -0.089, "energy_above_hull_meV_per_atom": 721, "cohesive_energy_eV_per_atom": 4.17, "band_gap_eV": 4.04, "gap_is_direct": true, "least_direct_gap_eV": 4.04, "density_g_per_cm3": 2.01, "volume_Å3_per_atom": 9.33, "magnetic_order": "none", "covalent_groups_of_non_metals_per_formula_unit": {"C4H6N8O8": 1}, "dimensions_of_bonding": 0, "is_polar": true, "nearest_neighbours_Å": {"C–H": 1.09, "O–N": 1.21, "N–N": 1.36}, "neighbours": {"C1 and C4": "2 H at 1.09 Å (110 to 111° apart) and 2 N at 1.46 to 1.47 Å (N–C–N 100 to 102°)", "C2 and C3": "1 H at 1.09 Å, 2 N at 1.45 Å and 1 C at 1.55 Å", "H1, H2, H3, H4, H5 and H6": "1 C at 1.09 Å", "O1, O2, O3, O4, O5, O6, O7 and O8": "1 N at 1.21 to 1.23 Å", "N1, N4, N5 and N7": "1 N at 1.36 to 1.41 Å and 2 C at 1.45 to 1.47 Å", "N2, N3, N6 and N8": "2 O at 1.21 to 1.23 Å (126 to 127° apart) and 1 N at 1.36 to 1.41 Å"}, "lowest_mixture_of_other_formulas": [{"formula": "NH4HCO3", "space_group": "Pccn", "share_of_atoms": 0.385, "formation_energy_eV_per_atom": -0.965, "structure_is_from": "the Materials Project"}, {"formula": "N2", "space_group": "P4_2/mnm", "share_of_atoms": 0.231, "formation_energy_eV_per_atom": -0.047, "structure_is_from": "the Materials Project"}, {"formula": "CO2", "space_group": "Pa-3", "share_of_atoms": 0.231, "formation_energy_eV_per_atom": -1.384, "structure_is_from": "the Materials Project"}, {"formula": "C3H3O3N3", "space_group": "C2/c", "share_of_atoms": 0.154, "formation_energy_eV_per_atom": -0.711, "structure_is_from": "the Materials Project"}], "energy_above_that_mixture_meV_per_atom": 721}, "measured": ["Measured at 294 K: a = 8.598 Å, b = 6.950 Å, c = 8.973 Å and β = 101.78° (Gilardi et al., Acta Crystallographica E, 2002; COD 2201709). The relaxed volume is 7.5% smaller. In the measured cell, the relaxed fractional coordinates put every atom but H within 0.21 Å of its measured place, and every H within 0.37 Å. A measured place of H is often rough, above all where it was found with X-rays, which hardly see H and put it too near the atom that it is bonded to.", "Measured: volume 10.09 Å³/atom (294 K, diffraction)."], "notes_on_the_results": {"notes": ["DFT reaches this structure both by itself and after a learned potential has taken the relaxation's first steps. No distortion of lower symmetry was looked for, except any that an order of spins or orbitals brings, so the crystal may be unstable against one.", "Its volume ends 8% smaller and its cell's c ends 7% shorter than in the measured structure from which it began. The calculation leaves out thermal and zero-point expansion.", "The strongest bonds, judged by their lengths, form separate C₄H₆O₈N₈ groups, and the shortest contact between those is H–O at 2.21 Å. Between atoms other than H it is O–N at 2.69 Å.", "The relaxed crystal is itself among the listed phases, and the Materials Project or the COD lists a sample in its space group.", "No moments survive from a start with parallel spins.", "The band gap is direct, at the zone-boundary point k = (0.5, 0, 0). The conduction bands are as low at a point near k = (0.5, 0.2, 0), to within 0.01 eV. Here k is in the reciprocal axes of the conventional cell."]}, "run_times": {"relaxation_and_ground_state": ["The learned potential PET-MAD, first guess at the structure, which DFT may not use (52 atoms): 34 s on 4 vCPUs (AMD EPYC).", "r²SCAN+rVV10 single point, 2 runs (52 atoms, spin-polarised): 9 s (16 k-points) and 17 s (18 k-points) on 16 vCPUs (AMD EPYC).", "r²SCAN+rVV10 relaxation, 5 runs (52 atoms): from 13 s (24 k-points, 2 steps) to 34 s (90 k-points, 2 steps) on 16 vCPUs, summing to 1.7 min.", "r²SCAN+rVV10 single point with band energies, 2 runs (52 atoms, 24 k-points): 17 s (bands at 33 k-points) and 25 s (bands at 77 k-points) on 16 vCPUs (AMD EPYC).", "Together these used 47 vCPU-minutes."]}}